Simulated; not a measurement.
{"formula": "Ba2Sn2Bi", "space_group": "Cmmm", "property": "Bader charges", "method": {"name": "r²SCAN+rVV10, with Bader's analysis of the density", "program": "our DFT code", "known_error": "In our tests on over 100 crystals, our DFT code's and VASP's mean charges of an element differed by 0.01 e in the median, and by about 0.3 e at most, in perchlorates, where our DFT code's match a calculation with all the electrons."}, "notes": ["A Bader charge is not an oxidation state: in a salt it's usually smaller, and in an alloy it also counts how the atoms share the space.", "Our own script averages the atoms' charges, and gives any maximum of the density on a bond between two like atoms of a non-metal or metalloid to those atoms.", "Electrons between the atoms, as in an electride, count as an atom's unless the density has a maximum there.", "The values leave out spin–orbit coupling."], "structure": {"cell": {"a": 4.706, "b": 15.969, "c": 4.815}, "sites": [["Ba", "4i", 0, 0.1181, 0], ["Sn", "4j", 0, 0.3017, 0.5], ["Bi", "2c", 0.5, 0, 0.5]], "relaxed_in": "r²SCAN+rVV10", "starting_structure": "a calculated one from the Alexandria database"}, "values": {"mean_charges_e": {"Ba": 1.23, "Sn": -0.72, "Bi": -1.01}, "mean_basin_volumes_Å3": {"Ba": 29.8, "Sn": 36.8, "Bi": 47.8}}, "ground_state": {"method": "r²SCAN+rVV10", "program": "our DFT code", "energy_above_hull_meV_per_atom": 36, "magnetic_order": "none"}, "run_times": {"this_property": ["Our DFT code, r²SCAN+rVV10 single point with Bader charges (5 atoms, 480 k-points): 21 s on 4 vCPUs (AMD EPYC)."]}}